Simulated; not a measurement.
{"material": "amorphous SiO₂/largely crystalline HfO₂ with an oxide layer of 75% Y and 25% Gd", "family": "dipole layers between amorphous silica and largely crystalline hafnia", "design": {"dopant": "Y", "codopant": "Gd", "share": 25}, "added_cations_1e14_per_cm2": {"Gd": 1.81, "Y": 5.44}, "method": "Learned potentials made this structure. NEP89 quenched the two films, and PET-MAD relaxed them, and then, with every mass set to 25 u, melted the middle of the stack at 5000 K, held it at 3200 K for 4.5 ps, cooled it to 1400 K in 9 ps and then to 100 K, and relaxed it. r²SCAN in VASP at 420 eV (PAW, Γ point, dipole correction) then relaxed it for up to 12 steps, towards 0.12 eV/Å. Atoms tagged 0 stayed where the potentials put them, and those tagged 2 moved as one body. A threshold shift is the vacuum step of a blank, which is the same stack with a layer of HfO₂, less this stack's. The learned potential is poor for open 4f shells, so it melted Y in place of Gd, and only the DFT relaxation tells the two apart. There Gd is trivalent, with its 4f electrons held in the core, so their levels are left out of the gap. Our DFT code has no PAW file of Eu, Gd or Yb with 4f in the core, so VASP calculated these cells. The undoped ones are our DFT code's.", "check_against_measurements": "This method missed its check: for six elements, differences between mean shifts were 0.32 V off, where 0.25 was allowed and predicting no change gives 0.44. That supports a large change's direction, and not its size. The other quantities are unchecked. Measured with Gd alone, in other stacks: about −0.35 V from a cap of unknown dose, though +0.11 V without the gate's silicon overlayer (Caraveo-Frescas et al., Applied Physics Letters, 2012). Measured with Y alone, in other stacks: −0.14 V for 0.1 nm of its oxide, and −0.22 V for 0.7 nm (Zheng et al., IEEE Transactions on Electron Devices, 2022).", "limits": "There is no silicon channel, gate metal or fixed charge, and the layer was put at the interface by hand. The potentials have no explicit long-range electrostatics. PET-MAD's energies favour large dipoles more than r²SCAN's do, so it probably exaggerates differences between layers. The slab's free faces can set its gap. The melt's height is fixed by an assumed volume for each oxide, which the added thickness mostly repeats.", "note": "This is one small glass. Its step scatters from glass to glass by 0.6 to 1.2 V, depending on the layer, so only the mean of many is a prediction. A state's shares are of its weight inside VASP's PAW spheres, and another division would give other shares.", "zero_of_the_shifts": "The blank only adds HfO₂ to HfO₂, which should shift nothing, yet its vacuum step lies 0.26 ± 0.05 V from that of the stack with no layer, for an unknown cause. So the zero of these shifts is unsure by about that much, and those from the blank were mostly more negative than the measured ones.", "threshold_shift_of_all_cells_V": {"mean": -0.417, "standard_error": 0.066, "cells": 128, "mean_from_the_stack_with_no_layer": -0.152}, "r2SCAN": {"vacuum_step_hafnia_less_silica_eV": -0.882, "slab_gap_eV": 4.115, "highest_filled_state_shares": {"Si": 0.0, "O": 0.94, "Hf": 0.04, "Gd": 0.0, "Y": 0.01}, "lowest_empty_state_shares": {"Si": 0.0, "O": 0.14, "Hf": 0.86, "Gd": 0.0, "Y": 0.0}, "threshold_shift_V": -0.366, "largest_force_left_eV_per_angstrom": 0.26, "dopants": {"Gd": {"effective_coordination_number": 4.77, "oxygen_bond_angstrom": 2.271, "share_of_its_oxygens_on_Si": 0.88, "share_of_its_oxygens_on_Hf": 0.12}, "Y": {"effective_coordination_number": 5.92, "oxygen_bond_angstrom": 2.301, "share_of_its_oxygens_on_Si": 0.62, "share_of_its_oxygens_on_Hf": 0.5}}, "Si_O_Si_bridges": 37, "oxygens_on_one_Si": 21, "O_O_bonds": 0}, "structure_from_the_learned_potentials": {"cell_angstrom": [10.5, 10.5, 29.0], "elements": "Si O O O O O O Si O Si O O Si O Si Si O O O O O O O Si O Si Si Si O Si O O Si O Si O O O Si Si O O O O O O Si Si O O O O O O Si Si O O O O O Si Si O O O O Si O Si O Si Hf O O Hf O O Hf Hf Hf O O Hf O O Hf O O O O O O Hf Hf O O Hf O O O O O O O O Hf O O Hf O O Hf Hf O O Hf O O O O O O Hf O Hf O O O Hf O O O Hf Hf Hf Hf O O O O O Hf Hf O O Gd Y O O O Y O O Y O O Y O O Y O Y Gd", "tags": "11101010101011101001100101010110001111101001011000011100110100110100000121111222111222112121221211121112111222122122121122212111121221212121222211111111111111111111", "positions_angstrom": [[8.965, 9.299, 14.035], [5.044, 8.097, 16.17], [7.557, 9.786, 14.785], [4.388, 4.452, 6.026], [1.538, 5.69, 13.08], [7.135, 4.186, 5.959], [0.341, 3.354, 13.077], [8.097, 5.47, 6.335], [10.24, 9.381, 15.013], [2.338, 1.19, 5.77], [3.577, 1.806, 9.451], [5.652, 2.505, 7.404], [5.772, 7.819, 9.55], [7.732, 4.206, 10.315], [7.64, 5.63, 17.175], [0.326, 8.301, 8.396], [6.897, 8.972, 9.956], [5.387, 7.601, 8.004], [7.51, 8.94, 6.937], [4.622, 1.076, 11.85], [3.803, 6.951, 12.993], [2.685, 3.723, 7.738], [7.8, 0.941, 7.528], [2.788, 6.192, 13.997], [9.202, 10.196, 5.382], [4.785, 2.044, 10.55], [0.176, 9.542, 5.713], [4.127, 8.297, 12.16], [9.549, 5.746, 5.634], [0.987, 2.087, 13.835], [9.396, 5.375, 12.609], [5.148, 8.707, 5.742], [6.307, 1.23, 8.175], [0.181, 9.492, 7.327], [0.179, 4.91, 13.48], [8.819, 10.09, 12.647], [9.304, 8.126, 9.007], [4.642, 7.795, 10.651], [7.362, 5.061, 9.067], [5.132, 10.328, 5.998], [8.009, 4.254, 16.409], [1.743, 5.409, 5.798], [5.978, 4.854, 8.24], [8.684, 7.599, 11.501], [0.517, 6.892, 7.605], [2.844, 9.284, 11.994], [3.139, 3.528, 15.434], [0.481, 6.482, 6.031], [0.49, 7.967, 5.246], [2.345, 2.781, 5.313], [3.814, 0.568, 5.453], [7.07, 6.667, 9.672], [1.256, 8.852, 9.558], [10.373, 5.207, 15.038], [2.765, 4.144, 6.168], [6.256, 7.944, 6.673], [6.176, 1.43, 9.776], [4.374, 2.628, 16.049], [8.501, 5.274, 7.91], [6.816, 2.25, 13.745], [6.557, 0.323, 5.335], [7.849, 10.387, 6.266], [8.387, 6.637, 12.783], [5.164, 9.228, 13.008], [1.267, 0.123, 5.141], [1.132, 2.059, 9.574], [5.297, 0.058, 7.624], [2.272, 2.344, 8.484], [1.971, 1.234, 7.354], [5.749, 4.013, 6.85], [7.004, 6.656, 6.055], [8.181, 7.943, 10.064], [10.068, 2.24, 23.424], [3.512, 9.505, 18.388], [10.037, 7.808, 19.661], [10.235, 5.81, 19.578], [3.136, 6.477, 17.703], [3.67, 3.989, 23.85], [2.228, 7.488, 22.329], [4.818, 5.737, 23.417], [3.268, 5.834, 19.498], [8.63, 9.311, 17.402], [6.442, 9.167, 18.61], [10.066, 5.74, 23.432], [6.068, 5.738, 21.832], [6.11, 0.487, 23.798], [1.593, 2.235, 19.471], [2.024, 4.212, 20.126], [8.918, 7.491, 23.859], [2.03, 0.423, 20.267], [8.922, 0.496, 23.859], [3.008, 10.231, 15.732], [8.919, 3.988, 23.854], [4.817, 9.235, 23.422], [1.213, 9.174, 19.46], [0.818, 9.233, 21.847], [4.904, 0.587, 20.225], [8.391, 2.204, 19.205], [1.985, 3.797, 16.473], [0.861, 3.991, 23.797], [7.46, 7.508, 20.282], [6.506, 2.344, 18.355], [1.12, 8.711, 17.447], [3.346, 9.236, 22.035], [10.142, 10.443, 19.192], [2.173, 7.216, 15.122], [3.156, 8.159, 16.688], [8.597, 2.241, 22.035], [0.862, 0.49, 23.797], [7.483, 7.49, 22.325], [7.8, 0.53, 20.185], [3.67, 7.488, 23.849], [10.069, 9.239, 23.434], [6.444, 5.768, 19.715], [8.596, 9.242, 22.048], [3.342, 5.738, 22.034], [6.683, 9.083, 16.551], [0.824, 2.239, 21.841], [4.767, 4.489, 19.857], [8.407, 5.588, 18.723], [0.816, 5.742, 21.845], [3.348, 2.237, 22.04], [6.111, 3.994, 23.797], [5.275, 2.51, 19.876], [3.67, 0.486, 23.853], [4.963, 9.196, 19.881], [1.581, 1.305, 17.67], [2.576, 2.445, 14.257], [7.34, 3.808, 20.243], [7.484, 0.491, 22.331], [2.091, 7.4, 20.202], [8.595, 5.741, 22.044], [6.11, 7.484, 23.793], [8.443, 9.192, 19.382], [7.481, 3.991, 22.325], [3.703, 0.895, 17.226], [4.817, 2.238, 23.43], [8.063, 6.996, 16.451], [6.071, 2.244, 21.847], [4.8, 7.119, 19.923], [0.86, 7.49, 23.807], [6.071, 9.234, 21.84], [2.232, 3.988, 22.324], [2.233, 0.487, 22.326], [10.21, 3.238, 19.122], [6.923, 6.046, 12.86], [3.369, 0.268, 13.601], [10.324, 7.262, 16.066], [5.052, 3.524, 11.06], [5.663, 0.368, 16.57], [3.552, 2.289, 18.805], [6.745, 3.992, 12.251], [0.125, 1.837, 15.168], [3.58, 4.896, 14.633], [6.742, 0.276, 12.79], [0.311, 5.765, 17.783], [1.329, 0.877, 12.798], [10.365, 0.184, 16.79], [8.929, 7.626, 13.958], [6.133, 5.657, 17.741], [6.764, 2.336, 16.093], [8.811, 1.814, 17.266], [10.35, 3.648, 16.693], [1.592, 0.184, 10.643]]}, "structure_after_r2SCAN": {"cell_angstrom": [10.5, 10.5, 29.0], "elements": "Si O O O O O O Si O Si O O Si O Si Si O O O O O O O Si O Si Si Si O Si O O Si O Si O O O Si Si O O O O O O Si Si O O O O O O Si Si O O O O O Si Si O O O O Si O Si O Si Hf O O Hf O O Hf Hf Hf O O Hf O O Hf O O O O O O Hf Hf O O Hf O O O O O O O O Hf O O Hf O O Hf Hf O O Hf O O O O O O Hf O Hf O O O Hf O O O Hf Hf Hf Hf O O O O O Hf Hf O O Gd Y O O O Y O O Y O O Y O O Y O Y Gd", "tags": "11101010101011101001100101010110001111101001011000011100110100110100000121111222111222112121221211121112111222122122121122212111121221212121222211111111111111111111", "positions_angstrom": [[9.195, 9.465, 13.714], [5.197, 8.217, 15.838], [7.747, 9.904, 14.413], [4.388, 4.452, 6.026], [1.648, 5.824, 12.844], [7.135, 4.186, 5.959], [0.469, 3.489, 12.855], [8.097, 5.47, 6.335], [10.456, 9.603, 14.696], [2.338, 1.19, 5.77], [3.645, 1.97, 9.392], [5.652, 2.505, 7.404], [5.764, 7.847, 9.531], [7.756, 4.242, 10.321], [7.696, 5.75, 16.789], [0.326, 8.301, 8.396], [6.894, 9.006, 9.918], [5.387, 7.601, 8.004], [7.51, 8.94, 6.937], [4.764, 1.285, 11.82], [3.904, 7.096, 12.916], [2.685, 3.723, 7.738], [7.8, 0.941, 7.528], [2.848, 6.304, 13.842], [9.202, 10.196, 5.382], [4.821, 2.204, 10.488], [0.176, 9.542, 5.713], [4.152, 8.439, 12.057], [9.549, 5.746, 5.634], [1.076, 2.274, 13.717], [9.466, 5.458, 12.46], [5.148, 8.707, 5.742], [6.307, 1.23, 8.175], [0.181, 9.492, 7.327], [0.297, 5.042, 13.268], [9.107, 10.219, 12.28], [9.245, 8.16, 8.855], [4.588, 7.863, 10.564], [7.363, 5.076, 9.065], [5.132, 10.328, 5.998], [8.098, 4.383, 16.027], [1.743, 5.409, 5.798], [5.978, 4.854, 8.24], [8.795, 7.652, 11.348], [0.517, 6.892, 7.605], [2.862, 9.429, 11.925], [3.238, 3.63, 15.369], [0.481, 6.482, 6.031], [0.49, 7.967, 5.246], [2.345, 2.781, 5.313], [3.814, 0.568, 5.453], [7.063, 6.69, 9.65], [1.189, 8.776, 9.62], [10.546, 5.362, 14.83], [2.765, 4.144, 6.168], [6.256, 7.944, 6.673], [6.22, 1.489, 9.766], [4.507, 2.691, 15.844], [8.501, 5.274, 7.91], [6.972, 2.301, 13.505], [6.557, 0.323, 5.335], [7.849, 10.387, 6.266], [8.508, 6.747, 12.667], [5.284, 9.372, 12.764], [1.267, 0.123, 5.141], [1.14, 2.015, 9.583], [5.297, 0.058, 7.624], [2.272, 2.344, 8.484], [1.971, 1.234, 7.354], [5.749, 4.013, 6.85], [7.004, 6.656, 6.055], [8.18, 7.974, 9.961], [10.273, 2.372, 23.052], [3.666, 9.486, 18.168], [10.236, 7.936, 19.362], [10.344, 5.965, 19.281], [3.331, 6.564, 17.389], [3.875, 4.121, 23.479], [2.433, 7.62, 21.957], [5.024, 5.869, 23.045], [3.427, 5.946, 19.174], [8.914, 9.293, 17.033], [6.692, 9.195, 18.219], [10.271, 5.871, 23.061], [6.273, 5.87, 21.46], [6.315, 0.619, 23.426], [1.789, 2.392, 19.109], [2.219, 4.333, 19.809], [9.124, 7.622, 23.487], [2.236, 0.587, 19.934], [9.127, 0.628, 23.487], [3.245, 10.315, 15.598], [9.124, 4.12, 23.482], [5.022, 9.367, 23.051], [1.464, 9.325, 19.131], [1.023, 9.365, 21.475], [5.088, 0.686, 19.574], [8.55, 2.327, 18.928], [2.105, 3.843, 16.463], [1.066, 4.123, 23.425], [7.648, 7.626, 19.932], [6.683, 2.532, 18.069], [1.299, 8.831, 17.16], [3.551, 9.368, 21.663], [10.328, 10.532, 18.879], [2.215, 7.352, 14.927], [3.319, 8.26, 16.417], [8.802, 2.373, 21.663], [1.067, 0.621, 23.425], [7.688, 7.622, 21.954], [7.967, 0.619, 19.834], [3.875, 7.619, 23.478], [10.274, 9.371, 23.062], [6.618, 5.889, 19.363], [8.802, 9.374, 21.676], [3.547, 5.87, 21.662], [6.883, 9.094, 16.177], [1.03, 2.37, 21.47], [4.947, 4.625, 19.549], [8.543, 5.765, 18.299], [1.021, 5.874, 21.474], [3.554, 2.368, 21.669], [6.316, 4.126, 23.426], [5.422, 2.663, 19.546], [3.876, 0.618, 23.482], [5.255, 9.247, 19.53], [1.846, 1.261, 17.429], [2.64, 2.619, 14.153], [7.571, 3.988, 19.903], [7.689, 0.623, 21.959], [2.296, 7.54, 19.866], [8.8, 5.873, 21.672], [6.315, 7.616, 23.421], [8.679, 9.283, 19.017], [7.686, 4.123, 21.954], [3.972, 0.901, 17.132], [5.022, 2.37, 23.058], [8.042, 7.129, 16.039], [6.276, 2.376, 21.475], [4.984, 7.227, 19.572], [1.065, 7.622, 23.435], [6.276, 9.366, 21.468], [2.437, 4.119, 21.953], [2.438, 0.619, 21.954], [10.363, 3.358, 18.815], [7.029, 6.208, 12.826], [3.509, 0.466, 13.495], [10.453, 7.483, 15.854], [5.094, 3.703, 10.95], [5.884, 0.427, 16.315], [3.717, 2.494, 18.494], [6.735, 4.138, 12.233], [0.178, 2.082, 15.027], [3.595, 5.012, 14.533], [6.887, 0.389, 12.44], [0.48, 5.939, 17.53], [1.383, 0.981, 12.808], [10.56, 0.33, 16.525], [9.176, 7.784, 13.734], [6.218, 5.738, 17.419], [6.92, 2.366, 15.83], [8.948, 1.909, 17.021], [10.425, 3.85, 16.47], [1.143, 0.137, 10.781]]}, "run_times": ["melt and quench of 2 cells with the learned potential PET-MAD, 64 runs (164 atoms): 2,762 to 4,802 s each on 4 vCPUs (AMD EPYC, Intel Xeon).", "r²SCAN relaxation in VASP, 128 runs (164 atoms): 996 to 7,577 s each on 16 vCPUs (AMD EPYC, Intel Xeon).", "HSE06 single point in VASP, 4 runs (164 atoms): 1,537 to 2,194 s each on 16 vCPUs (AMD EPYC, Intel Xeon)."]}